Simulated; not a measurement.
{"series": "A free film of a compound in the phase polar orthorhombic (Pca2₁) with (101) faces, 8 layers of cations thick, at its crystal's own lattice, with 3 × (HF taken up) on each face of the cell", "what_changes": "the compound", "about": "These values are gathered from the members' own records, and the series may have further members that aren't given here. A pair of members is compared in the methods that have both. The methods disagree on it if two put it in opposite orders, each by more than any stated margin, and it's otherwise too close to tell if one is within that margin. Signs are counted likewise. A percentage is null where the mean size is within the margin. Agreement between methods doesn't show that they're right.", "quantities": [{"quantity": "the film's energy over the compound's usual crystal, against free HF at 0 K, in meV per cation", "methods_and_checks": ["Single points, in VASP unless another code is named, on r²SCAN+rVV10 structures that the learned potential PET-MAD searched, at 0 K with static nuclei. One-shot HSE06 is HSE06's energy and levels on r²SCAN+rVV10's orbitals, without self-consistency. It hasn't been checked against measurements. A search with twice the effort, from another seed, found a lower form, by over 0.02 J/m², in 3 of 34 films with an ending or moved ions that keep their phase. The largest gain was 0.09 J/m², or 8% of their mean surface energy. The records give the forms so found, but a film with no such start may have missed as much."], "members": [{"member": "HfO2", "note": "A film that we count as having left this phase is 0.33 J/m² lower in r²SCAN+rVV10. Its faces have over 11 μC/cm² of uncancelled charge. Any faces with which it leaves its phase are passed over, so its faces needn't be those that it has at other thicknesses. The bare film that its change counts from is only metastable, 0.27 J/m² over one that has left the phase, in r²SCAN+rVV10.", "r²SCAN+rVV10": -132.9, "r²SCAN": -151.6, "PBEsol": -127.1, "LDA": -192.5, "one-shot HSE06": -117.0}, {"member": "Hf0.5Zr0.5O2", "note": "A film that we count as having left this phase is 0.34 J/m² lower in r²SCAN+rVV10. Its faces have over 11 μC/cm² of uncancelled charge. Any faces with which it leaves its phase are passed over, so its faces needn't be those that it has at other thicknesses. It lies on another cut of the crystal than the one that breaks the fewest bonds, on which it ended higher or left its phase. Its cut leaves part of a rumpled layer on each face, so each of its layers here joins parts of two. Like films may lie on either cut, and a difference between them can be mainly due to that. The bare film that its change counts from lies on another cut of the crystal, so that change includes rearranging the film from one cut to the other. The bare film that its change counts from is only metastable, 0.21 J/m² over one that has left the phase, in r²SCAN+rVV10.", "r²SCAN+rVV10": -138.9, "r²SCAN": -157.3, "PBEsol": -118.0, "LDA": -186.7, "one-shot HSE06": -116.9}], "agreement": {"margin": 3.0, "all methods": {"on_each_member's_sign": {"agree": 2, "disagree": 0}, "on_each_pair's_order": {"agree": 0, "disagree": 1}}, "r²SCAN against r²SCAN+rVV10": {"on_each_member's_sign": {"agree": 2, "disagree": 0}, "on_each_pair's_order": {"agree": 1, "disagree": 0}, "mean_difference": -18.5, "mean_absolute_difference_as_percent_of_the_mean_size": 13.6, "mean_absolute_difference_in_changes_between_members_as_percent_of_their_mean_size": 5.0}, "PBEsol against r²SCAN+rVV10": {"on_each_member's_sign": {"agree": 2, "disagree": 0}, "on_each_pair's_order": {"agree": 0, "disagree": 1}, "mean_difference": 13.4, "mean_absolute_difference_as_percent_of_the_mean_size": 9.8, "mean_absolute_difference_in_changes_between_members_as_percent_of_their_mean_size": 251.7}, "LDA against r²SCAN+rVV10": {"on_each_member's_sign": {"agree": 2, "disagree": 0}, "on_each_pair's_order": {"agree": 0, "disagree": 1}, "mean_difference": -53.7, "mean_absolute_difference_as_percent_of_the_mean_size": 39.5, "mean_absolute_difference_in_changes_between_members_as_percent_of_their_mean_size": 196.7}, "one-shot HSE06 against r²SCAN+rVV10": {"on_each_member's_sign": {"agree": 2, "disagree": 0}, "on_each_pair's_order": {"agree": 0, "disagree": 0, "too_close_to_tell": 1}, "mean_difference": 19.0, "mean_absolute_difference_as_percent_of_the_mean_size": 13.9, "mean_absolute_difference_in_changes_between_members_as_percent_of_their_mean_size": 101.7}}}, {"quantity": "the film's gap, in eV", "methods_and_checks": ["Single points, in VASP unless another code is named, on r²SCAN+rVV10 structures that the learned potential PET-MAD searched, at 0 K with static nuclei. One-shot HSE06 is HSE06's energy and levels on r²SCAN+rVV10's orbitals, without self-consistency. The crystals' ionisation energies in HSE06, one-shot or self-consistent, against 9 from photoemission on oxides and GaN: 7% off on average (our mark is 10%), and 3 are too large in size; the changes between them are 71% off (mark 50%), and 24 of 27 go the right way. This missed our marks. A search with twice the effort, from another seed, found a lower form, by over 0.02 J/m², in 3 of 34 films with an ending or moved ions that keep their phase. The largest gain was 0.09 J/m², or 8% of their mean surface energy. The records give the forms so found, but a film with no such start may have missed as much. With hydrogen on the faces, the levels depend on which of several nearly tied arrangements is lowest. In 33 of our first 94 watered films with several forms, those within 0.1 eV of each other differed by over 0.5 eV in the vacuum's step, and by up to 1.9 eV, or 30% of an ionisation energy. One-shot gaps are wider than self-consistent ones by 10% in TiO2, 32% in CeO2, and within 5% of them in our other compounds that had both."], "members": [{"member": "HfO2", "note": "A film that we count as having left this phase is 0.33 J/m² lower in r²SCAN+rVV10. Its faces have over 11 μC/cm² of uncancelled charge. Any faces with which it leaves its phase are passed over, so its faces needn't be those that it has at other thicknesses. The bare film that its change counts from is only metastable, 0.27 J/m² over one that has left the phase, in r²SCAN+rVV10.", "r²SCAN+rVV10": 3.91, "one-shot HSE06": 5.22}, {"member": "Hf0.5Zr0.5O2", "note": "A film that we count as having left this phase is 0.34 J/m² lower in r²SCAN+rVV10. Its faces have over 11 μC/cm² of uncancelled charge. Any faces with which it leaves its phase are passed over, so its faces needn't be those that it has at other thicknesses. It lies on another cut of the crystal than the one that breaks the fewest bonds, on which it ended higher or left its phase. Its cut leaves part of a rumpled layer on each face, so each of its layers here joins parts of two. Like films may lie on either cut, and a difference between them can be mainly due to that. The bare film that its change counts from lies on another cut of the crystal, so that change includes rearranging the film from one cut to the other. The bare film that its change counts from is only metastable, 0.21 J/m² over one that has left the phase, in r²SCAN+rVV10.", "r²SCAN+rVV10": 3.22, "one-shot HSE06": 4.49}], "agreement": {"margin": 0.05, "one-shot HSE06 against r²SCAN+rVV10": {"on_each_member's_sign": {"agree": 2, "disagree": 0}, "on_each_pair's_order": {"agree": 1, "disagree": 0}, "mean_difference": 1.29, "mean_absolute_difference_as_percent_of_the_mean_size": 36.2, "mean_absolute_difference_in_changes_between_members_as_percent_of_their_mean_size": 5.8}}}, {"quantity": "the energy of the change from the bare film, against free HF at 0 K, in eV for each (HF taken up)", "methods_and_checks": ["Single points, in VASP unless another code is named, on r²SCAN+rVV10 structures that the learned potential PET-MAD searched, at 0 K with static nuclei. One-shot HSE06 is HSE06's energy and levels on r²SCAN+rVV10's orbitals, without self-consistency. It hasn't been checked against measurements. A search with twice the effort, from another seed, found a lower form, by over 0.02 J/m², in 3 of 34 films with an ending or moved ions that keep their phase. The largest gain was 0.09 J/m², or 8% of their mean surface energy. The records give the forms so found, but a film with no such start may have missed as much."], "members": [{"member": "HfO2", "note": "A film that we count as having left this phase is 0.33 J/m² lower in r²SCAN+rVV10. Its faces have over 11 μC/cm² of uncancelled charge. Any faces with which it leaves its phase are passed over, so its faces needn't be those that it has at other thicknesses. The bare film that its change counts from is only metastable, 0.27 J/m² over one that has left the phase, in r²SCAN+rVV10.", "r²SCAN+rVV10": -2.268, "r²SCAN": -2.157, "PBEsol": -1.99, "LDA": -2.313, "one-shot HSE06": -1.966}, {"member": "Hf0.5Zr0.5O2", "note": "A film that we count as having left this phase is 0.34 J/m² lower in r²SCAN+rVV10. Its faces have over 11 μC/cm² of uncancelled charge. Any faces with which it leaves its phase are passed over, so its faces needn't be those that it has at other thicknesses. It lies on another cut of the crystal than the one that breaks the fewest bonds, on which it ended higher or left its phase. Its cut leaves part of a rumpled layer on each face, so each of its layers here joins parts of two. Like films may lie on either cut, and a difference between them can be mainly due to that. The bare film that its change counts from lies on another cut of the crystal, so that change includes rearranging the film from one cut to the other. The bare film that its change counts from is only metastable, 0.21 J/m² over one that has left the phase, in r²SCAN+rVV10.", "r²SCAN+rVV10": -2.164, "r²SCAN": -2.059, "PBEsol": -1.864, "LDA": -2.187, "one-shot HSE06": -1.869}], "agreement": {"margin": 0.03, "all methods": {"on_each_member's_sign": {"agree": 2, "disagree": 0}, "on_each_pair's_order": {"agree": 1, "disagree": 0}}, "r²SCAN against r²SCAN+rVV10": {"on_each_member's_sign": {"agree": 2, "disagree": 0}, "on_each_pair's_order": {"agree": 1, "disagree": 0}, "mean_difference": 0.108, "mean_absolute_difference_as_percent_of_the_mean_size": 4.9, "mean_absolute_difference_in_changes_between_members_as_percent_of_their_mean_size": 5.8}, "PBEsol against r²SCAN+rVV10": {"on_each_member's_sign": {"agree": 2, "disagree": 0}, "on_each_pair's_order": {"agree": 1, "disagree": 0}, "mean_difference": 0.289, "mean_absolute_difference_as_percent_of_the_mean_size": 13.0, "mean_absolute_difference_in_changes_between_members_as_percent_of_their_mean_size": 21.2}, "LDA against r²SCAN+rVV10": {"on_each_member's_sign": {"agree": 2, "disagree": 0}, "on_each_pair's_order": {"agree": 1, "disagree": 0}, "mean_difference": -0.034, "mean_absolute_difference_as_percent_of_the_mean_size": 1.5, "mean_absolute_difference_in_changes_between_members_as_percent_of_their_mean_size": 21.2}, "one-shot HSE06 against r²SCAN+rVV10": {"on_each_member's_sign": {"agree": 2, "disagree": 0}, "on_each_pair's_order": {"agree": 1, "disagree": 0}, "mean_difference": 0.298, "mean_absolute_difference_as_percent_of_the_mean_size": 13.5, "mean_absolute_difference_in_changes_between_members_as_percent_of_their_mean_size": 6.7}}}, {"quantity": "the vacuum's level beside the polarisation's negative face, over that beside its positive one, in eV", "methods_and_checks": ["Single points, in VASP unless another code is named, on r²SCAN+rVV10 structures that the learned potential PET-MAD searched, at 0 K with static nuclei. One-shot HSE06 is HSE06's energy and levels on r²SCAN+rVV10's orbitals, without self-consistency. It hasn't been checked against measurements. A search with twice the effort, from another seed, found a lower form, by over 0.02 J/m², in 3 of 34 films with an ending or moved ions that keep their phase. The largest gain was 0.09 J/m², or 8% of their mean surface energy. The records give the forms so found, but a film with no such start may have missed as much. With hydrogen on the faces, the levels depend on which of several nearly tied arrangements is lowest. In 33 of our first 94 watered films with several forms, those within 0.1 eV of each other differed by over 0.5 eV in the vacuum's step, and by up to 1.9 eV, or 30% of an ionisation energy."], "members": [{"member": "HfO2", "note": "A film that we count as having left this phase is 0.33 J/m² lower in r²SCAN+rVV10. Its faces have over 11 μC/cm² of uncancelled charge. Any faces with which it leaves its phase are passed over, so its faces needn't be those that it has at other thicknesses. The bare film that its change counts from is only metastable, 0.27 J/m² over one that has left the phase, in r²SCAN+rVV10.", "r²SCAN+rVV10": 2.47, "r²SCAN": 2.47, "PBEsol": 2.31, "LDA": 2.31}, {"member": "Hf0.5Zr0.5O2", "note": "A film that we count as having left this phase is 0.34 J/m² lower in r²SCAN+rVV10. Its faces have over 11 μC/cm² of uncancelled charge. Any faces with which it leaves its phase are passed over, so its faces needn't be those that it has at other thicknesses. It lies on another cut of the crystal than the one that breaks the fewest bonds, on which it ended higher or left its phase. Its cut leaves part of a rumpled layer on each face, so each of its layers here joins parts of two. Like films may lie on either cut, and a difference between them can be mainly due to that. The bare film that its change counts from lies on another cut of the crystal, so that change includes rearranging the film from one cut to the other. The bare film that its change counts from is only metastable, 0.21 J/m² over one that has left the phase, in r²SCAN+rVV10.", "r²SCAN+rVV10": 2.42, "r²SCAN": 2.42, "PBEsol": 2.21, "LDA": 2.21}], "agreement": {"margin": 0.05, "all methods": {"on_each_member's_sign": {"agree": 2, "disagree": 0}, "on_each_pair's_order": {"agree": 0, "disagree": 0, "too_close_to_tell": 1}}, "r²SCAN against r²SCAN+rVV10": {"on_each_member's_sign": {"agree": 2, "disagree": 0}, "on_each_pair's_order": {"agree": 0, "disagree": 0, "too_close_to_tell": 1}, "mean_difference": 0.0, "mean_absolute_difference_as_percent_of_the_mean_size": 0.0, "mean_absolute_difference_in_changes_between_members_as_percent_of_their_mean_size": 0.0}, "PBEsol against r²SCAN+rVV10": {"on_each_member's_sign": {"agree": 2, "disagree": 0}, "on_each_pair's_order": {"agree": 0, "disagree": 0, "too_close_to_tell": 1}, "mean_difference": -0.185, "mean_absolute_difference_as_percent_of_the_mean_size": 7.6, "mean_absolute_difference_in_changes_between_members_as_percent_of_their_mean_size": 100.0}, "LDA against r²SCAN+rVV10": {"on_each_member's_sign": {"agree": 2, "disagree": 0}, "on_each_pair's_order": {"agree": 0, "disagree": 0, "too_close_to_tell": 1}, "mean_difference": -0.185, "mean_absolute_difference_as_percent_of_the_mean_size": 7.6, "mean_absolute_difference_in_changes_between_members_as_percent_of_their_mean_size": 100.0}}}, {"quantity": "the polar shift in the film's middle, as a percentage of the crystal's", "methods_and_checks": ["Single points, in VASP unless another code is named, on r²SCAN+rVV10 structures that the learned potential PET-MAD searched, at 0 K with static nuclei. One-shot HSE06 is HSE06's energy and levels on r²SCAN+rVV10's orbitals, without self-consistency. It hasn't been checked against measurements. A search with twice the effort, from another seed, found a lower form, by over 0.02 J/m², in 3 of 34 films with an ending or moved ions that keep their phase. The largest gain was 0.09 J/m², or 8% of their mean surface energy. The records give the forms so found, but a film with no such start may have missed as much. With hydrogen on the faces, the levels depend on which of several nearly tied arrangements is lowest. In 33 of our first 94 watered films with several forms, those within 0.1 eV of each other differed by over 0.5 eV in the vacuum's step, and by up to 1.9 eV, or 30% of an ionisation energy."], "members": [{"member": "HfO2", "note": "A film that we count as having left this phase is 0.33 J/m² lower in r²SCAN+rVV10. Its faces have over 11 μC/cm² of uncancelled charge. Any faces with which it leaves its phase are passed over, so its faces needn't be those that it has at other thicknesses. The bare film that its change counts from is only metastable, 0.27 J/m² over one that has left the phase, in r²SCAN+rVV10.", "r²SCAN+rVV10": 47.0}, {"member": "Hf0.5Zr0.5O2", "note": "A film that we count as having left this phase is 0.34 J/m² lower in r²SCAN+rVV10. Its faces have over 11 μC/cm² of uncancelled charge. Any faces with which it leaves its phase are passed over, so its faces needn't be those that it has at other thicknesses. It lies on another cut of the crystal than the one that breaks the fewest bonds, on which it ended higher or left its phase. Its cut leaves part of a rumpled layer on each face, so each of its layers here joins parts of two. Like films may lie on either cut, and a difference between them can be mainly due to that. The bare film that its change counts from lies on another cut of the crystal, so that change includes rearranging the film from one cut to the other. The bare film that its change counts from is only metastable, 0.21 J/m² over one that has left the phase, in r²SCAN+rVV10.", "r²SCAN+rVV10": 62.0}]}]}